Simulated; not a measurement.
{"formula": "C16H14CdO7", "space_group": "P-1", "property": "band gap under pressure", "method": {"name": "r²SCAN+rVV10, from cells of slightly less and more volume with the shape and atoms relaxed, at 0 K", "program": "dft", "known_error": "In our tests of r²SCAN on nine mostly stiff crystals without moments, the gap's dE/d ln V was on average 1.0 eV from the measured one and its dE/dP 7 meV per GPa, though a soft crystal's error per GPa can be many times that."}, "notes": ["The remaining notes are on the crystal's structure and ground state.", "The gap in r²SCAN+rVV10 is typically 20 to 30% too narrow, by our tests."], "caution": "Some of these results are doubtful; see the notes after them.", "structure": {"cell": {"a": 5.899, "b": 7.785, "c": 15.044, "alpha": 80.28, "beta": 91.68, "gamma": 85.95}, "sites": [["Cd", "2i", 0.2184, 0.0839, 0.0415], ["H", "2i", -0.0205, 0.568, 0.8399], ["H", "2i", -0.0079, 0.6099, 0.6566], ["H", "2i", 0.0176, 0.938, 0.2396], ["H", "2i", 0.1517, 0.5347, 0.2433], ["H", "2i", 0.1698, 0.1207, 0.6176], ["H", "2i", 0.1523, 0.6625, 0.5106], ["H", "2i", 0.2848, 0.4476, 0.032], ["H", "2i", 0.3193, 0.1675, 0.5015], ["H", "2i", 0.2844, 0.7104, 0.3941], ["H", "2i", 0.3189, 0.8438, 0.7427], ["H", "2i", 0.4551, 0.6609, 0.8166], ["H", "2i", 0.408, 0.3633, -0.0431], ["H", "2i", 0.4561, 0.7716, 0.2469], ["H", "2i", 0.4952, 0.2333, 0.3593], ["C", "2i", -0.0367, 0.4431, 0.8168], ["C", "2i", 0.0245, 0.0422, 0.6209], ["C", "2i", 0.0558, 0.0187, 0.4562], ["C", "2i", 0.0794, 0.9912, 0.2971], ["C", "2i", 0.1527, 0.6807, 0.114], ["C", "2i", 0.1488, 0.5363, 0.6465], ["C", "2i", 0.2471, 0.1159, 0.4454], ["C", "2i", 0.2435, 0.5672, 0.5624], ["C", "2i", 0.2574, 0.4129, 0.7153], ["C", "2i", 0.2677, 0.0908, 0.2883], ["C", "2i", 0.2963, 0.863, 0.8807], ["C", "2i", 0.3513, 0.1537, 0.3632], ["C", "2i", 0.4269, 0.8038, 0.8039], ["C", "2i", 0.4435, 0.6396, 0.3844], ["C", "2i", 0.4495, 0.482, 0.5445], ["C", "2i", 0.4627, 0.3252, 0.6991], ["O", "2i", 0.1028, 0.8102, 0.8906], ["O", "2i", 0.0693, 0.8374, 0.0951], ["O", "2i", 0.1782, 0.3676, 0.7988], ["O", "2i", 0.2692, 0.3618, -0.0086], ["O", "2i", 0.3306, 0.6176, 0.0849], ["O", "2i", 0.3611, 0.1177, 0.2049], ["O", "2i", 0.3907, 0.9623, 0.9268]], "relaxed_in": "r²SCAN+rVV10", "starting_structure": "a measured one from the Crystallography Open Database"}, "values": {"gap_slope_with_pressure_meV_per_GPa": -19.2, "gap_slope_with_log_volume_eV": 0.38, "least_direct_gap_slope_with_log_volume_eV": null, "hydrostatic_bulk_modulus_GPa": 19.9}, "ground_state": {"method": "r²SCAN+rVV10", "program": "dft", "energy_above_hull_meV_per_atom": 185, "band_gap_eV": 3.01, "magnetic_order": "none"}, "notes_on_the_results": {"notes": ["With 2% less and more volume (steps of 0.02 in ln V), and the shape and atoms relaxed, the pressure changes by +0.43 and −0.36 GPa, which is a bulk modulus of 19.9 GPa. Each 1% of volume changes a by 0.18%, b by 0.60% and c by 0.19%, and the angles too.", "The r²SCAN+rVV10 gap changes by −9 meV when squeezed and by +7 meV when stretched, so dE/d ln V is 0.38 eV and dE/dP is −19.2 meV per GPa.", "The least direct gap changes by −33 meV when squeezed and by +17 meV when stretched. Those make no single slope. The squeezed side alone gives a dE/d ln V of 1.66 eV and the stretched side 0.85, and neither counts as a result.", "A slope of under 1 eV in the volume is within the method's error, so even its sign is unsure.", "The remaining notes are on the crystal's structure and ground state.", "The crystal's relaxation moved far from the starting structure.", "Its volume ends 7% smaller than in the measured structure from which it began."]}, "run_times": {"this_property": ["r²SCAN+rVV10 relaxation in a fixed cell, 11 runs (76 atoms, 60 k-points): from 72 s (6 steps) to 5.9 min (10 steps) on 16 vCPUs, summing to 30 min.", "r²SCAN+rVV10 single point with band energies, 3 runs (76 atoms, 18 k-points, bands at 47 k-points): 17 to 31 s each on 16 vCPUs, summing to 66 s.", "Together these used 8.3 vCPU-hours."]}}